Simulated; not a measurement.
{"step": "HCOOH* → COOH* + H*", "covered_by": "CH2CHCH2*, 2 in the cell, or 1.8 a nm²", "face": "Ir(211)", "about": "Part of a network of reactions for the thermal atomic layer deposition of Ir on itself. The slab was cut from the crystal at rev-vdW-DF2's lattice (a = 3.859 Å), and is 8.5 Å thick, with its lowest 50% of atoms held. It has (111) terraces three atoms wide, between (100) steps. In rev-vdW-DF2's tests of this slab with Cl, CO and an adatom, a finer k-mesh than the energies' moved an energy of adsorption by up to 0.008 eV (0.4%), a wider cell (where the site was the same) by 0.009 eV (0.5%), and more held layers by 0.02 eV (1.2%), where the percentages are of those energies' mean size.", "method": "Plane-wave PAW DFT in our DFT code. rev-vdW-DF2 made the structures and vibrations, from starts that learned potentials proposed, and r²SCAN+rVV10, optB88-vdW and RPBE are single points on those structures. optB88-vdW is close kin to rev-vdW-DF2, so their agreement shows little. RPBE has no dispersion, so it binds large fragments too weakly, to the slab and to each other. A star marks what is adsorbed. Energies are electronic, with no zero-point energy unless they say so. PET-MAD ran with D3 dispersion. The slab is Ir72, with its lowest 36 atoms held, in a cell of 1.09 nm² by 25 Å, with a dipole correction. Its k-mesh is 2×2 shifted for structures and 3×3 shifted for energies, which are extrapolated from a Gaussian smearing of 0.2 eV. Each energy had a search for lower electronic states. rev-vdW-DF2's also tested for a magnet, and the other methods have spin only where it found one. In a bond or a structure the slab's atoms are marked (s) and the layer's (l), and z is from the slab's highest atom under the layer alone. Atoms count as bonded within 1.22 times the sum of their covalent radii plus 0.1 Å, and hollows of different stacking aren't told apart. Wavenumbers are with the slab held still, so by the reduced mass the stretch of a bond to one of its atoms is too low, by up to about half where that atom is much the lighter. The layer is held still too, so the stretch of a heavy atom's bond to one of its light atoms can be several times too low. The layer's copies are spectators, and whatever the equation names is added to them. Every structure has that same count, which stay whole on the slab but are arranged anew, and its energy is taken against the layer alone, as its own search arranged it, which needn't be the lowest way. What is added can squeeze the spectators into the rest of a small cell, which can cost more than on a wide face at this coverage. Only a metal atom that is added, bare or in a complex, may bond to spectators, and not if one of its ligands is their like. Any other bond to one counts as another species, and so as another step. Whether such a layer would form, or last at a process's temperature, isn't tested here. Each reactant and product is at its lowest found, in a cell of its own with the whole layer.", "the_layer_alone_in_rev-vdW-DF2": {"copies_by_their_bonds": {"C to 1 Ir (×2); C to 2 Ir": 2}}, "search": "The learned potential PET-MAD began 18 scans and 40 guesses with the bonds half made, tried tops in 64 further arrangements of the spectators, and refined the lowest. DFT tried 3 of its lowest paths, and a lower one may exist. Moves between sites, of the spectators too, are taken to be faster than the step.", "known_errors": ["Against 15 barriers of small molecules on Ru, Rh, Ir and NiAl, derived from measurements (three are those of functionals that match molecular beams, one of them RPBE), the mean absolute error was 0.41 eV (46% of the mean size) in rev-vdW-DF2, 0.50 (55%) in r²SCAN+rVV10, 0.35 (39%) in optB88-vdW and 0.16 (18%) in RPBE. On average rev-vdW-DF2 put the 7 from the gas 0.56 eV (77%) too low, the 5 splittings on the surface 0.29 eV (31%) too low and the 3 recombinations 0.28 eV (22%) too high. In rev-vdW-DF2, 29 differences between them of over 0.2 eV (0.87 on average) were 58% off, and 86% had the right sign. So rev-vdW-DF2 missed our pass mark (0.2 eV and 25%, with differences under 50% off and 85% right in sign). RPBE met it. Trends between faces are barely tested. No measured case had a halogen, a precursor or a large ligand, or was on Mo or a silicide.", "That check is of clean faces. Among spectators only two values were checked, water's binding among O on Ru and CO's barrier to burning among O on Rh (with 0.44 of a layer, against the measured 0.5), and the mean absolute error was 0.18 eV (20% of the mean size) in rev-vdW-DF2, 0.33 (37%) in r²SCAN+rVV10, 0.18 (21%) in optB88-vdW and 0.27 (30%) in RPBE. These are too few for a pass.", "A lower arrangement may exist. A fragment that is no step's reactant has seldom had such a start.", "Of 161 random states and tops on covered faces, a search twice as long from another seed found one lower by over 0.1 eV for 29 (18%), by 1.12 eV at most, and only a higher one for 25. It found one for 1 of the 2 that had none.", "In 14 random cases with no spin in the narrower cells, VASP's r²SCAN+rVV10 gave the saddles' heights over their two ends within 0.008 eV of this program's on average (1.0% of their mean size), and 0.04 eV at worst."], "outcome": "The top is a saddle that was converged on DFT's forces, with a negative curvature along its mode. DFT relaxations from its two sides gave the structures before and after it. Those could stop at 0.05 eV/Å, so either may be a shelf and no true minimum.", "top_above_the_reactants_eV": {"covered": {"rev-vdW-DF2": 0.17, "r²SCAN+rVV10": 0.12, "optB88-vdW": 0.21, "RPBE": 0.16, "range": "0.09 eV, 55% of their mean size (0.09 eV without RPBE)"}, "clean": {"rev-vdW-DF2": 0.1, "r²SCAN+rVV10": 0.06, "optB88-vdW": 0.16, "RPBE": 0.21}}, "top_above_the_free_molecule_eV": {"covered": {"rev-vdW-DF2": -0.93, "r²SCAN+rVV10": -1.2, "optB88-vdW": -0.89, "RPBE": -0.05, "range": "1.15 eV, 150% of their mean size (0.31 eV without RPBE)", "signs": "agree"}, "clean": {"rev-vdW-DF2": -1.01, "r²SCAN+rVV10": -1.28, "optB88-vdW": -0.97, "RPBE": -0.27}}, "top_above_the_products_eV": {"covered": {"rev-vdW-DF2": 1.09, "r²SCAN+rVV10": 1.14, "optB88-vdW": 1.1, "RPBE": 1.16, "range": "0.07 eV, 6% of their mean size (0.05 eV without RPBE)"}, "clean": {"rev-vdW-DF2": 1.12, "r²SCAN+rVV10": 1.23, "optB88-vdW": 1.1, "RPBE": 1.19}}, "reaction_energy_eV": {"covered": {"rev-vdW-DF2": -0.92, "r²SCAN+rVV10": -1.02, "optB88-vdW": -0.89, "RPBE": -1.0, "range": "0.13 eV, 14% of their mean size (0.13 eV without RPBE)", "signs": "agree"}, "clean": {"rev-vdW-DF2": -1.01, "r²SCAN+rVV10": -1.17, "optB88-vdW": -0.94, "RPBE": -0.99}}, "rise_of_the_top_from_the_clean_face_eV": {"rev-vdW-DF2": 0.08, "r²SCAN+rVV10": 0.09, "optB88-vdW": 0.07, "RPBE": 0.22, "range": "0.15 eV, 130% of their mean size (0.02 eV without RPBE)", "signs": "agree"}, "rates": {"about": "By transition-state theory, at kT/h over the highest in free energy of the top and the two sides, with no tunnelling, diffusion or count of equivalent paths. Where two fragments meet, a constant is per site, and is to be multiplied by both coverages. The adsorbate's atoms vibrate harmonically on a rigid slab, with imaginary modes and those under 50 cm⁻¹ raised to that, which understates the entropy of what is loosely bound. They leave out the layer's own vibrations and the entropy of its arrangements.", "°C": [200, 300, 400], "forward": {"rev-vdW-DF2_zero_point_change_to_the_top_eV": -0.06, "rev-vdW-DF2_prefactor_over_the_top_at_300_°C_per_s": "6.1e+12", "log10_rate_constant_per_s": {"rev-vdW-DF2": [11.6, 11.8, 12.0], "r²SCAN+rVV10": [12.1, 12.3, 12.4], "optB88-vdW": [11.2, 11.5, 11.7], "RPBE": [11.7, 11.9, 12.1], "range": [0.9, 0.8, 0.7], "range_without_RPBE": [0.9, 0.8, 0.7]}}, "backward": {"rev-vdW-DF2_zero_point_change_to_the_top_eV": 0.03, "rev-vdW-DF2_prefactor_over_the_top_at_300_°C_per_s": "5.2e+12", "log10_rate_constant_per_s": {"rev-vdW-DF2": [0.7, 2.9, 4.3], "r²SCAN+rVV10": [0.2, 2.4, 4.0], "optB88-vdW": [0.6, 2.7, 4.2], "RPBE": [0.0, 2.3, 3.8], "range": [0.7, 0.6, 0.5], "range_without_RPBE": [0.5, 0.5, 0.3]}}, "from_the_gas": {"about": "Of an ideal gas that is trapped at every collision, and then either leaves or takes this step, on 15 sites a nm². It assumes a free way to where the path begins, which may be a ready hole in the layer, so the real chance may be orders of magnitude lower.", "collisions_per_site_and_s_at_10_Pa": [12000.0, 11000.0, 10000.0], "log10_chance_per_collision_if_the_way_in_is_free": {"rev-vdW-DF2": [0.0, 0.0, 0.0], "r²SCAN+rVV10": [0.0, 0.0, 0.0], "optB88-vdW": [0.0, 0.0, 0.0], "RPBE": [-3.7, -3.8, -3.8], "range": [3.7, 3.8, 3.8], "range_without_RPBE": [0.0, 0.0, 0.0]}}}, "in_rev-vdW-DF2": {"apart": {"HCOOH*": "O to 1 Ir; C to 1 Ir", "H*": "H to 2 Ir", "COOH*": "O to 1 Ir; C to 1 Ir"}, "along_the_path": {"before": {"eV_against_the_top_on_the_structures_mesh": -0.16, "parting_C2–H3_Å": 1.11, "bonded": "O to 1 Ir; C to 1 Ir"}, "top": {"eV_against_the_top_on_the_structures_mesh": 0.0, "parting_C2–H3_Å": 1.2, "bonded": "O to 1 Ir; C to 1 Ir; H to 1 Ir"}, "after": {"eV_against_the_top_on_the_structures_mesh": -0.53, "parting_C2–H3_Å": 2.33, "bonded": "O to 1 Ir; C to 1 Ir; H to 1 Ir"}}, "at_the_top": {"bonds_to_the_slab_Å": {"O1–Ir(s)": [2.07], "C2–Ir(s)": [2.07], "H3–Ir(s)": [1.95]}, "own_bonds_Å": {"O1–C2": 1.31, "C2–H3": 1.2, "C2–O4": 1.36, "O4–H5": 0.98}, "bader_charge_e": -0.35, "bader_charges_e": {"O1": -1.04, "C2": 1.14, "H3": 0.04, "O4": -1.06, "H5": 0.57}, "work_function_eV": {"the_layer_alone": 4.35, "with_it": 4.37}, "wavenumbers_cm-1": "243i 70 135 197 261 371 421 633 852 1030 1082 1228 1316 2075 3586", "to_the_nearest_spectators_Å": ["O1–H(l) 2.41", "O4–H(l) 2.59"], "structure_Å": "O1 0.00 0.00 1.81; C2 -0.98 0.87 1.72; H3 -2.08 0.43 1.91; O4 -0.81 2.03 2.42; H5 0.15 2.14 2.56; Ir(s) -0.03 -0.94 -0.04; Ir(s) -2.11 0.80 -0.01; H(l) 1.33 -1.87 2.54; H(l) -3.37 2.38 2.56"}}, "notes": ["On the clean face, the saddle's mode hardly changes the reacting C–H distance, so it's mainly another motion, such as a turn, a slide or an approach to the slab."], "doubts": ["The barrier to getting through the layer from the gas has no estimate here, and may be what limits this step."], "run_times": ["a search for a fragment's layers with the learned potential PET-MAD (136 atoms): 4,141 s on 16 vCPUs (AMD EPYC).", "anneals by molecular dynamics, and relaxations with a learned potential, and not DFT (88 atoms): 62 s on one shared H100.", "relaxations with a learned potential, and not DFT (88 atoms): 2 s on one shared H100.", "rev-vdW-DF2 relaxation of a slab in our DFT code, 4 runs (88 atoms): 135 to 250 s each on 16 vCPUs (AMD EPYC).", "rev-vdW-DF2 single point on a slab in our DFT code, with a search for lower electronic states, 4 runs (88 to 93 atoms): 65 to 674 s each on 16 vCPUs (AMD EPYC, Intel Xeon).", "a search for a fragment's poses with the learned potential PET-MAD (77 atoms): 428 s on 16 vCPUs (AMD EPYC).", "a search for a step's saddles with the learned potential PET-MAD, 2 runs (77 to 93 atoms): 1,259 to 1,823 s each on 16 vCPUs (AMD EPYC).", "a search for a fragment's poses among spectators with the learned potential PET-MAD (93 atoms): 823 s on 16 vCPUs (Intel Xeon).", "rev-vdW-DF2 search for a saddle and its ends in our DFT code, with the learned potential PET-MAD choosing the steps (93 atoms): 2,838 s on 16 vCPUs (Intel Xeon).", "r²SCAN+rVV10 single point on a slab in our DFT code, with a search for lower electronic states, 2 runs (88 to 93 atoms): 203 to 243 s each on 16 vCPUs (AMD EPYC).", "optB88-vdW single point on a slab in our DFT code, with a search for lower electronic states, 2 runs (88 to 93 atoms): 99 to 123 s each on 16 vCPUs (Intel Xeon).", "RPBE single point on a slab in our DFT code, with a search for lower electronic states, 2 runs (88 to 93 atoms): 40 to 46 s each on 16 vCPUs (AMD EPYC).", "rev-vdW-DF2 force constants of an adsorbate by finite differences in our DFT code (93 atoms): 797 s on 16 vCPUs (AMD EPYC)."]}